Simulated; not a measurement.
{"formula": "Dy5Ga3", "space_group": "I4/mcm", "property": "Bader charges", "method": {"name": "r²SCAN, with Bader's analysis of the density", "program": "our DFT code", "known_error": "In our tests on ten compounds of lanthanides with 4f in the core, our DFT code's charge on the lanthanide was 0.03 to 0.08 e higher than VASP's, and no other element's differed by more."}, "notes": ["Sites are numbered by element in the order of the structure's list, and are given only where an element's atoms differ by 0.05 e or more.", "A Bader charge is not an oxidation state: in a salt it's usually smaller, and in an alloy it also counts how the atoms share the space.", "Our own script averages the atoms' charges, and gives any maximum of the density on a bond between two like atoms of a non-metal or metalloid to those atoms.", "Electrons between the atoms, as in an electride, count as an atom's unless the density has a maximum there.", "The remaining notes are on the crystal's structure and ground state.", "Dy is calculated as trivalent, with its 4f electrons held in the core, so their moment and levels are left out. Its PAW file is pslibrary's, regenerated with an added f projector that was set by agreement with VASP."], "caution": "The crystal's structure or ground state is in some doubt; see the notes after the results.", "values": {"mean_charges_e": {"Dy": 1.2, "Ga": -2.0}, "charges_of_unlike_sites_e": {"Dy1": 1.28, "Dy2": 1.18, "Ga1": -2.33, "Ga2": -1.84}, "mean_basin_volumes_Å3": {"Dy": 21.4, "Ga": 32.0}}, "structure": {"cell": {"a": 7.601, "c": 14.075}, "sites": [["Dy", "4c", 0, 0, 0], ["Dy", "16l", 0.1705, 0.6705, 0.1472], ["Ga", "4a", 0, 0, 0.25], ["Ga", "8h", 0.3789, 0.8789, 0]], "relaxed_in": "r²SCAN", "starting_structure": "a measured one from the Crystallography Open Database"}, "ground_state": {"method": "r²SCAN", "program": "our DFT code", "energy_above_hull_meV_per_atom": 13, "magnetic_order_without_4f_moments": "ferromagnetic", "kind_of_order_is_decided_in_this_method": false}, "notes_on_the_results": {"notes": ["The remaining notes are on the crystal's structure and ground state.", "The magnetic order is undecided, since a rougher run with opposed spins, which are slight within the atomic spheres, ended near or below parallel spins and wasn't followed up. DFT often gives a metal weak moments, outside its 4f shells, that the real one lacks, so this one's may not be real."]}, "run_times": {"this_property": ["Our DFT code, r²SCAN single point with Bader charges, 2 runs (16 atoms, 245 k-points, spin-polarised): 51 to 95 s each on 16 vCPUs (AMD EPYC)."]}}